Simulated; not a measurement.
{"formula": "Rb3KCdCl6", "space_group": "R-3c", "property": "relaxed structure and formation energy", "method": {"name": "r²SCAN+rVV10", "program": "dft"}, "notes": ["A learned potential took the relaxation's first steps, and DFT finished it. No distortion of lower symmetry was looked for, except any that an order of spins or orbitals brings, so the crystal may be unstable against one.", "The hull is built from a list of measured and predicted phases of these elements, in the same method. Most of those were relaxed by a learned potential and then loosely by DFT, which in a few left the potential's cell as it was.", "The formation energy is relative to bcc Rb, bcc K, hcp Cd and Cl₂ molecules.", "Our list of phases has no other structure of this formula, so none was compared.", "The relaxed crystal is itself among the listed phases, one from the Materials Project.", "The gap of a halide in r²SCAN+rVV10 is typically 25 to 35% too narrow, by our tests."], "structure": {"cell": {"a": 12.37, "c": 14.998}, "sites": [["Rb", "18e", 0.3755, 0, 0.25], ["K", "6a", 0, 0, 0.25], ["Cd", "6b", 0, 0, 0], ["Cl", "36f", 0.0269, 0.1855, 0.3964]], "relaxed_in": "r²SCAN+rVV10", "before_relaxation": {"source": "a calculated one from the Materials Project", "space_group": "R-3c", "cell": {"a": 12.738, "c": 15.341}, "sites": [["Rb", "18e", 0.3777, 0, 0.25], ["K", "6a", 0, 0, 0.25], ["Cd", "6b", 0, 0, 0], ["Cl", "36f", 0.029, 0.184, 0.395]]}}, "values": {"formation_energy_eV_per_atom": -2.099, "energy_above_hull_meV_per_atom": 0, "cohesive_energy_eV_per_atom": 3.25, "band_gap_eV": 4.75, "gap_is_direct": false, "least_direct_gap_eV": 4.84, "density_g_per_cm3": 3.11, "volume_Å3_per_atom": 30.11, "magnetic_order": "none", "dimensions_of_bonding": 3, "is_polar": false, "nearest_neighbours_Å": {"Cd–Cl": 2.65, "K–Cl": 3.07, "Rb–Cl": 3.3}, "neighbours": {"Rb": "8 Cl (2 at 3.30, 4 at 3.35 and 2 at 3.43 Å)", "K": "6 Cl at 3.07 Å [distorted KCl₆ trigonal prism]", "Cd": "6 Cl at 2.65 Å [CdCl₆ octahedron]", "Cl": "1 Cd at 2.65 Å, 1 K at 3.07 Å and 4 Rb (1 at 3.30, 2 at 3.35 and 1 at 3.43 Å)"}, "shortest_distances_of_other_pairs_Å": {"K–Cd": 3.75}, "lowest_mixture_of_other_formulas": [{"formula": "Rb4CdCl6", "space_group": "R-3c", "share_of_atoms": 0.75, "formation_energy_eV_per_atom": -2.092, "structure_is_from": "the Materials Project"}, {"formula": "K4CdCl6", "space_group": "R-3c", "share_of_atoms": 0.25, "formation_energy_eV_per_atom": -2.081, "structure_is_from": "the Materials Project"}], "energy_above_that_mixture_meV_per_atom": -10}, "notes_on_the_results": {"notes": ["No moments survive from a start with parallel spins.", "The band gap is indirect, from the zone-boundary point k = (0.5, 0.5, 0) to Γ. The least direct gap lies at Γ. Here k is in the reciprocal axes of the conventional cell."], "on_the_method": {"known_error": "On compounds with a large volume per atom in our tests, it missed measured formation enthalpies by 0.06 eV per atom and volumes by 1.7% on average. Its competing phases and elements may have used any of our builds. Put on one zero, their energies agreed within 0.13 meV per atom in nine of ten, but about one magnetic run in fifty ended in another state."}}, "run_times": {"relaxation_and_ground_state": ["The learned potential PET-MAD, first guess at the structure, which DFT may not use (22 atoms): 19 s on 4 vCPUs (AMD EPYC).", "r²SCAN+rVV10 single point, 2 runs (22 atoms): 9 s (3×3×3 k-mesh, spin-polarised) and 12 s (54 k-points) on 16 vCPUs (Intel Xeon).", "r²SCAN+rVV10 relaxation (22 atoms, 3×3×3 k-mesh, 4 steps): 16 s on 16 vCPUs (Intel Xeon).", "r²SCAN+rVV10 single point with band energies, 2 runs (22 atoms, 3×3×3 k-mesh): 7 s (bands at 9 k-points) and 16 s (bands at 28 k-points) on 16 vCPUs (Intel Xeon).", "Together these used 17 vCPU-minutes."]}}